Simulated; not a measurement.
{"formula": "ScSe", "space_group": "Fm-3m", "property": "dilute substitutional solute", "of": {"solute": "Al"}, "method": {"name": "r²SCAN supercell, relaxed in a fixed cell and corrected for its strain", "program": "dft", "known_error": "In pure non-magnetic metals, plain r²SCAN missed 22 measured heats of solution by 0.13 eV on average and up to 0.5, 32 changes of volume by 0.6 Å³ and up to 3.8, with transition metals' the worst, and 18 bindings with a vacancy by 0.07 eV and up to 0.2, and all three heats at saturation were 0.3 to 0.7 eV too high; no compound was checked."}, "notes": ["One atom of Al took the place of one of Se or Sc in a supercell of 54 atoms that repeats every 11.6 Å, and the atoms were relaxed in the fixed cell. Each of two unlike sites was calculated.", "The remaining notes are on the crystal's structure and ground state.", "A real form can lie above another if it is made at high pressure or temperature. DFT can also misrank two forms, as r²SCAN puts rutile above anatase, and hcp Co above bcc."], "caution": "The crystal's structure or ground state is in some doubt; see the notes after the results.", "values": {"replaces": "Se", "heat_of_solution_from_its_element_eV": -0.63, "chemical_potential_of_the_replaced_atom_for_that_heat_from_its_element_eV": -3.57, "heat_of_solution_at_saturation_eV": 0.28, "change_of_volume_Å3_per_solute_atom": 5.5, "strongest_binding_with_a_neighbouring_vacancy_that_is_not_rare_at_that_chemical_potential_eV": -0.83, "that_vacancy_is_of": "Sc"}, "structure": {"cell": {"a": 5.46}, "sites": [["Sc", "4a", 0, 0, 0], ["Se", "4b", 0.5, 0.5, 0.5]], "relaxed_in": "r²SCAN", "starting_structure": "a measured one from the Crystallography Open Database"}, "ground_state": {"method": "r²SCAN", "program": "dft", "energy_above_hull_meV_per_atom": 33, "magnetic_order": "none"}, "notes_on_the_results": {"notes": ["Its heat of solution on Se is −0.63 eV, counted from fcc Al (space group Fm-3m), so dissolving it gives off heat. That is for the growth of the host that favours the solute most, with a chemical potential, counted from the element at 0 K, of −3.57 eV for Se, in equilibrium with solid Sc₃Se₂ from Alexandria. The heat would be 2.47 eV on Sc, in the growth that favours each. So those differences needn't be site preferences. The Al prefers the site of Se to that of Sc by 3.33 eV where the host is grown poorest in Se, and the site of Se to that of Sc by 2.86 eV where it is poorest in Sc. At saturation the heat on Se is 0.28 eV, with chemical potentials, counted from the elements at 0 K, of −0.67 eV for Al and −3.33 eV for Se, in equilibrium with solid ScAl from the Materials Project. The higher the heat at saturation, the less dissolves.", "With the Al on Se, relaxing moves the nearest atoms: 6 Sc by 0.06 Å inwards. The Al stays on the site, and as nearest neighbours has 6 Sc at 2.67 Å. By the cell's stress and the host's bulk modulus, each atom of Al would swell the crystal by 5.5 Å³, or 27% of a mean atom's volume. This state has no moments, and no run started with one on the solute.", "On Sc the Al would change the volume by +1.0 Å³, and has 6 Se at 2.66 Å.", "Its binding energy with a vacancy of Sc at 2.73 Å is −0.83 eV, so they repel. There the Al, which is on Se, moves 0.28 Å towards the empty site. With other neighbours it is −0.02 eV for Se at 3.86 Å. Each is counted from the solute and the vacancy in cells of their own, with every cell corrected for its strain. A lone vacancy takes 0.17 eV on Sc and 0.51 eV on Se, in the growth for which the heat of solution is given. A kind that takes over 0.3 eV more than the cheapest is rare, and its binding doesn't count.", "No site between the atoms was calculated. Each cell was relaxed again after the Al, or a lone vacancy's neighbour, had been pushed 0.3 Å off its place, so that no symmetry could hold it. That gained no more than 0.02 eV. A lower form may still have been missed. Zero-point motion and the entropy of vibrations are left out.", "The remaining notes are on the crystal's structure and ground state.", "The crystal lies 33 meV per atom above another structure of this formula, one built by analogy with a form of ScTe, in space group P6_3/mmc."]}, "run_times": {"this_property": ["Choice of a supercell: 4 s on 16 vCPUs (AMD EPYC).", "r²SCAN single point (2 atoms, 15×15×15 k-mesh): 7 s on 4 vCPUs (AMD EPYC).", "r²SCAN single point, 2 runs (2 atoms, 15×15×15 k-mesh): 6 to 7 s each on 4 vCPUs (AMD EPYC).", "r²SCAN single point, 14 runs: from 14 s (53 atoms, 16 k-points, spin-polarised) to 85 s (53 atoms, 5×5×5 k-mesh) on 16 vCPUs (AMD EPYC), summing to 8.7 min.", "r²SCAN relaxation in a fixed cell, 18 runs (16 k-points): from 12 s (54 atoms, 4 steps) to 80 s (53 atoms, 6 steps) on 16 vCPUs (AMD EPYC), summing to 11 min.", "Together these used 5.3 vCPU-hours.", "Its runs, timed or not, include those on the perfect crystal, but not any shared ones behind its elements' energies and its competing phases."]}}